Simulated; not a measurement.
{"formula": "SbP3Se9", "space_group": "Cc", "property": "refractive index and optical absorption", "method": {"name": "r²SCAN+rVV10 by independent particles, moved to HSE06's gap, without excitons, local fields, phonons or spin–orbit coupling", "program": "dft", "known_error": "In our tests on 54 crystals with direct gaps over 1.2 eV, it missed the refractive index measured below the gap by 3% on average, while Abbe numbers were about a quarter too high, and absorption near the edge was often only half the measured."}, "notes": ["If p, d or f levels of Sb form a band edge, spin–orbit coupling mixes them, which can brighten a weak or forbidden transition, though not one that parity forbids.", "The onsets share the error of HSE06's gap. In our tests on 150 semiconductors to which it gave 1 to 4 eV, HSE06 missed the measured gap by 0.3 eV on average, and was up to about 1 eV too narrow in ionic ones.", "Coordinates of k are in the reciprocal axes of the conventional cell.", "The remaining notes are on the crystal's structure and ground state.", "The gap in r²SCAN+rVV10 is typically 20 to 30% too narrow, by our tests."], "caution": "Some of these results are doubtful; see the notes after them.", "structure": {"cell": {"a": 18.983, "b": 8.988, "c": 11.901, "beta": 129.93}, "sites": [["Sb", "4a", 0, 0.1498, 0], ["P", "4a", 0.0833, 0.3994, 0.8006], ["P", "4a", 0.1617, 0.1481, 0.6993], ["P", "4a", 0.2743, 0.4131, 0.6509], ["Se", "4a", 0.021, 0.4669, 0.5846], ["Se", "4a", 0.1427, 0.3789, 0.4193], ["Se", "4a", 0.1785, 0.0992, 0.2347], ["Se", "4a", 0.1992, 0.229, 0.9154], ["Se", "4a", 0.293, 0.1742, 0.7303], ["Se", "4a", 0.2776, 0.4057, 0.268], ["Se", "4a", 0.3875, 0.4281, 0.6378], ["Se", "4a", 0.4665, 0.1794, 0.2868], ["Se", "4a", 0.5021, 0.3921, 0.8946]], "relaxed_in": "r²SCAN+rVV10", "starting_structure": "a calculated one from the Alexandria database"}, "values": {"refractive_index_at_long_wavelengths": 2.84, "electronic_permittivity": 8.05, "refractive_index_at_589_nm": 3.48, "refractive_index_at_589_nm_by_polarisation": {"along a": 3.29, "along b": 3.37, "perpendicular to the ab plane": 3.78}, "birefringence_at_long_wavelengths": 0.323, "birefringence_at_589_nm": 0.488, "abbe_number": null, "onset_of_direct_absorption_at_1_per_μm_eV": 1.92, "onset_above_band_gap_eV": 0.09, "onset_of_direct_absorption_at_10_per_μm_eV": 2.22, "direct_absorption_at_589_nm_per_μm": 7.6, "efficiency_of_an_ideal_solar_cell_0.5_μm_thick_by_direct_absorption_percent": 23.2}, "ground_state": {"method": "r²SCAN+rVV10", "program": "dft", "energy_above_hull_meV_per_atom": 104, "magnetic_order": "none"}, "notes_on_the_results": {"notes": ["Every transition is moved up by 0.47 eV, which makes the least direct gap 1.90 eV, as in HSE06. The band gap in HSE06 is 1.83 eV, and without phonons nothing is absorbed between the two.", "The transition across r²SCAN+rVV10's least direct gap, at a point near k = (0.86, 0, −0.3), is weak: its Kane energy 2|p|²/m is 0.09 eV, as a mean over polarisations. The first transition at that point whose mean Kane energy is 1 eV or more lies 1.14 eV higher.", "The polarisations' onsets lie close together: their spread, from where one reaches 1 per μm to where all do, is 0.03 eV.", "Up to 9 eV, the mean ε₂, smoothed by 0.1 eV, has peaks of 9.3 at 3.3 eV, 7.9 at 4.8 eV and 5.8 at 8.1 eV.", "Light of 589 nm lies above the direct gap, so the index there is the real part of a complex one, which we haven't tested and which can change fast with the wavelength. The mean index rises by 0.1574 from 656 to 486 nm, for an Abbe number of 15.8, which doesn't count, since the crystal absorbs at or near those wavelengths.", "Sunlight (AM1.5G) offers 18.9 mA/cm² above the band gap of 1.83 eV, of which a film 500 nm thick on a mirror, with no reflection at its front, absorbs 16.5 by direct transitions. With only the radiative loss of a perfect absorber with that gap, a film's efficiency would be 23.2%.", "Spin–orbit coupling, which is left out, narrows the least direct gap by 0.06 eV, and may move the onsets by as much.", "The remaining notes are on the crystal's structure and ground state.", "The crystal's relaxation moved far from the starting structure."]}, "run_times": {"this_property": ["HSE06 single point with band energies (26 atoms, 16 k-points, bands at 7 k-points): 1.7 min on 32 vCPUs (Intel Xeon).", "r²SCAN+rVV10 single point with independent-particle optics (26 atoms, 24 k-points, 12-point k-mesh for the optics, 310 bands, k·p interpolation between the k-points): 1.7 min on 16 vCPUs (Intel Xeon).", "r²SCAN+rVV10 single point with independent-particle optics (26 atoms, 24 k-points, 1 k-point for the optics, 41 empty bands): 39 s on 16 vCPUs (AMD EPYC).", "Together these used 93 vCPU-minutes."]}}